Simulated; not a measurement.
{"formula": "La2FeAgC", "space_group": "P4/mmm", "property": "magnetic ground state among collinear orders", "method": {"name": "r²SCAN", "program": "dft", "known_error": "On metals of V to Ni other than oxides and halides in our tests, it told rightly whether a magnet has a net moment or is an antiferromagnet in 82 of 96, made strong magnets' net moments 14% too large on average, and gave moments to 13 of 22 that have no magnetic order. Its competing phases and elements may have used any of our builds. Put on one zero, their energies agreed within 0.13 meV per atom in nine of ten, but about one magnetic run in fifty ended in another state."}, "notes": ["The moments are spins alone, and a site's is that within a sphere whose radius is about 0.4 of its atom's shortest bond.", "r²SCAN puts the magnetic metals Cr, Fe and Co too low in energy beside many of their compounds, so one that has been made can seem unstable, most of all where that element is among its competing phases.", "Plain r²SCAN's moments in the antiferromagnetic metals that we tested were about right where the measured ones are large, but 1 to 2 μB too high where those are about 2 μB or less. Plain r²SCAN also gives moments, small or large, to many metals that have no magnetic order."], "caution": "Some of these results are doubtful; see the notes after them.", "values": {"magnetic_order": "antiferromagnetic", "kind_of_order_is_decided_in_this_method": true, "net_moment_μB_per_formula_unit": 0.0, "site_moments_μB": {"Fe": [2.11, -2.11], "Ag": [0.05, -0.05]}, "list_of_orders": [{"order": "the ground state's order (spins opposed in all of the Fe–Fe pairs at 3.73 Å and none at 5.41 Å)", "energy_meV_per_magnetic_atom": -225}, {"order": "spins opposed in all of the Fe–Fe pairs at 3.73 Å and 1/4 at 5.41 Å", "energy_meV_per_magnetic_atom": -199}, {"order": "spins opposed in all of the Fe–Fe pairs at 3.73 Å and half at 5.41 Å", "energy_meV_per_magnetic_atom": -174}, {"order": "spins opposed in all of the Fe–Fe pairs at 3.73 Å and all at 5.41 Å", "energy_meV_per_magnetic_atom": -169}, {"order": "parallel spins", "energy_meV_per_magnetic_atom": 0}]}, "structure": {"cell": {"a": 5.385, "c": 3.777}, "sites": [["La", "2e", 0, 0.5, 0.5], ["Fe", "1a", 0, 0, 0], ["Ag", "1c", 0.5, 0.5, 0], ["C", "1b", 0, 0, 0.5]], "relaxed_in": "r²SCAN", "starting_structure": "a calculated one from the Open Quantum Materials Database"}, "ground_state": {"method": "r²SCAN", "program": "dft", "energy_above_hull_meV_per_atom": 22}, "notes_on_the_results": {"notes": ["By their coarse meshes of k-points, the list's energies can be several meV off.", "Spins are opposed in all of the Fe–Fe pairs at 3.78 Å and in none at 5.39 Å. The spins form alternating (001) layers, 3.8 Å apart.", "This is the lowest state found from 14 collinear starts. The list's distances and energies, per Fe, are from rougher runs with fewer k-points, on the structure relaxed from parallel spins. With the two compared states relaxed and with the full k-points, this state lies 231 meV per Fe below parallel spins. The list leaves out further states, from −134 up."]}}